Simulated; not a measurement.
{"formula": "RbClO3", "space_group": "R3m", "property": "the optical frequencies, with the atoms that move in each", "method": {"name": "lattice dynamics at Γ, starting from the crystal as relaxed in rev-vdW-DF2", "program": "VASP 6.6.1", "run_in": "rev-vdW-DF2", "as_run": ["VASP calculated the vibrations at Γ from displacements in rev-vdW-DF2, for the relaxed crystal."], "in_general": "The harmonic frequencies at the zone centre of the primitive cell are calculated in the ground state's own method and magnetic order, for a metal or an insulator. They leave out the longitudinal shift, anharmonicity and the rest of the zone, so they can't show that a crystal is stable. Against 15 or more crystals' measurements, r²SCAN's and HSE06's highest frequency was typically 2 or 3% off, more if soft. Our DFT code gives the force constants, or VASP the forces on displaced atoms, from which our own scripts take them. The scripts impose the crystal's symmetry and the acoustic sum rule, and find the modes."}, "notes": ["VASP calculated the vibrations at Γ from displacements in rev-vdW-DF2, for the relaxed crystal."], "structure": {"cell": {"a": 6.054, "c": 8.129}, "sites": [["Rb", "3a", 0, 0, 0], ["Cl", "3a", 0, 0, 0.4657], ["O", "9b", 0.1335, 0.8665, 0.3943]], "relaxed_in": "rev-vdW-DF2", "starting_structure": "a measured one from the Crystallography Open Database"}, "values": {"lowest_optical_vibration_at_Γ_in_cm⁻¹": 82, "highest_vibration_at_Γ_without_the_longitudinal_shift_in_cm⁻¹": 877}, "notes_on_the_results": {"notes": ["Optical vibrations at Γ in cm⁻¹, each with the element that has the largest share of its kinetic energy: 82 (49% Rb), 107 (×2, 49% Rb), 132 (100% O), 149 (×2, 94% O), 452 (×2, 87% O), 573 (71% O), 873 (×2, 61% O), 877 (72% O). In a polar crystal these are the transverse frequencies.", "Each element's frequency in cm⁻¹, if one of its atoms moved in every primitive cell, all in step, with the other atoms held, as a root mean square over sites and directions: Rb 70, Cl 568 and O 488. The root mean square of all the frequencies at Γ, with the three acoustic ones as zero, is 456 cm⁻¹."]}, "run_times": {"this_calculation": ["VASP, rev-vdW-DF2 forces in one displaced cell for Γ phonons, 8 runs (5 atoms, 108 k-points): 26 to 84 s each on 16 vCPUs, summing to 6.3 min."]}}